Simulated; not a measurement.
{"property": "XPS core-level shifts at a defect", "host": "wurtzite ZnO", "formula": "ZnO", "space_group": "P6_3mc", "defect": "Sb on a site of Zn", "symbol": "Sb_Zn(+1)", "charge": 1, "series": ["Core-level shifts of Sb in wurtzite ZnO", "Core-level shifts of the host's atoms around a guest on a site of Zn in wurtzite ZnO"], "method": "Every value is calculated by DFT, and not measured, in the plane-wave PAW program VASP 6.6.1. The cell has 140 sites, on a lattice from r²SCAN in our DFT code, with one mean-value k-point, a cutoff of 410 eV, a finer grid for the density than usual and the PAW files O, Sb_d_GW and Zn. The start is the lowest state of this charge in an earlier search of many sites, shapes and spins, in r²SCAN and HSE06. Its relaxation is in the meta-GGA r²SCAN, as a closed shell. That state's bonds, charges and core levels are used to choose at most three atoms, within 5.5 Å of the defect. On that structure, r²SCAN, the screened hybrid HSE06 and the GGA PBEsol give each one's binding energy as the difference of two total energies (ΔSCF), without and with a whole core hole. Its electron leaves the cell, the valence electrons relax, and the atoms and the other core electrons are held. The hole has no spin, and there is no spin–orbit coupling. Such an energy holds a constant of the PAW file, so only its shift is given, from a reference in the same supercell. Our own code aligns each cell with the perfect one by its far atoms' core levels, and takes out the potential of a charged defect's images, as Kumagai and Oba's point charges (Phys. Rev. B 89, 195205) in the crystal's calculated static permittivity. Bader charges are from critic2, with the smooth valence density summed in the whole density's basins, so they can differ from all-electron ones. The warm-ups start from neutral atoms' density, which in a charged cell draws a harmless warning from VASP's mixer (BRMIX).", "definitions": "A positive shift is to a higher binding energy. It's that between two peaks of one sample, with one Fermi level, in the limit of few defects. A defect that moves the Fermi level also moves all the peaks together, which isn't counted. A charged defect's own potential is counted, with no screening by free carriers or by a nearby defect of the other sign. The initial-state part is from the Kohn–Sham core level in the ground state, and the screening part is the rest, which is negative where the electrons screen the hole better than at the reference. The final state is the one that an SCF with a closed shell reached, and there are no satellites, widths or intensities. Few atoms lie beside a dilute defect, so a shift doesn't show that its peak could be seen. A small v is a vacancy.", "lab_check": "This method missed its lab check, whose mark was a mean miss of 25%. On 36 shifts of a host's atom with one or two known bonds changed, r²SCAN's mean miss was 0.63 eV, or 56% of the measured shifts' mean size (59% in HSE06 and 52% in PBEsol). Of the 34 that were measured at 0.3 eV or more, it gave 33 the right sign and 1 almost no shift, but it gave the smaller shift of Si–H in silicon the wrong sign. All are lines of O, C, Si, Ge or As, so no metal's line was checked, and none was measured at a lone defect in a bulk crystal. They are of the same bond at a surface, at an interface or in a film, where its strain, screening and charge differ. Our shift was too large in 13 of the 14 where our defect was charged (mostly O–H), and too small in 15 of the 22 where it was neutral. On 6 shifts between two forms of a guest, mostly in heavily doped or implanted samples, r²SCAN's mean miss was 2.55 eV (89%), with every sign right. Most of that miss is from two shifts in SiO₂ between forms of opposite charge, which it made about 2.5 times too large.", "known_error": "In our tests in r²SCAN, a cell about twice as large moved 35 shifts at 16 charged defects by a mean 0.02 eV (1.5% of their mean size) and at most 0.08, and 12 shifts at 6 neutral ones by a mean 0.04 eV (6%) and at most 0.15, at a deep defect in silicon. A cutoff of 600 eV with harder PAW files for the light elements moved 20 shifts by a mean 0.01 eV (0.7%). Like atoms' core levels in the perfect cells differ by up to 0.04 eV, and mostly by under 0.01, so a shift of under 0.1 eV means little. Searching 47 defects again, with three times the random moves, found a state that was over 0.1 eV lower at 5 of their 154 stable charges (3%), all in oxides.", "lines": [{"line": "Sb 3d", "atom": "Sb1", "which": "the defect's own Sb", "neighbours_in_r²SCAN": "4 O at 2.04 to 2.13 Å", "Bader_charge_in_r²SCAN_e": 1.95, "against": "the line of Sb_Zn(+3) in the same crystal", "note": "With the hole in the reference the lowest empty level lies only 0.19 eV in PBEsol above the highest filled one, at this k-point, and the far atoms feel only part of the charge that they do of a hole in the perfect crystal (74% in PBEsol). So some charge may have fallen towards that hole, or another final state may lie close by, and this shift is less sure.", "shift_eV": {"r²SCAN": -1.85, "HSE06": -1.97, "PBEsol": -1.63}, "agreement_between_methods": "The three methods agree on the sign. They span 0.34 eV, or 19% of their mean size.", "parts_in_r²SCAN_eV": {"initial_state": -1.77, "screening": -0.08}, "alignment_and_images_included_in_r²SCAN_eV": -0.68, "reference_sites_in_r²SCAN": [{"neighbours": "5 O at 1.93 to 2.09 Å", "Bader_charge_e": 2.84}]}, {"line": "O 1s", "atom": "O2", "which": "the O whose bonds the defect changes most, or one of several such, which is on or near a site of its own, 2.0 Å from the nearest part of the defect", "neighbours_in_r²SCAN": "1 Sb at 2.04 Å and 3 Zn at 2.08 to 2.09 Å", "Bader_charge_in_r²SCAN_e": -1.28, "against": "the line of O in the perfect crystal", "shift_eV": {"r²SCAN": 1.06, "HSE06": 1.11, "PBEsol": 0.96}, "agreement_between_methods": "The three methods agree on the sign. They span 0.15 eV, or 14% of their mean size.", "parts_in_r²SCAN_eV": {"initial_state": 1.42, "screening": -0.36}, "alignment_and_images_included_in_r²SCAN_eV": 0.49, "reference_sites_in_r²SCAN": [{"neighbours": "4 Zn at 1.97 to 1.98 Å", "Bader_charge_e": -1.27}]}, {"line": "Zn 2p", "atom": "Zn17", "which": "of the Zn at and around the defect, the one with the largest initial-state shift, which is on or near a site of its own, 3.5 Å from the nearest part of the defect", "neighbours_in_r²SCAN": "4 O at 1.95 to 2.08 Å", "Bader_charge_in_r²SCAN_e": 1.28, "against": "the line of Zn in the perfect crystal", "shift_eV": {"r²SCAN": 0.68, "HSE06": 0.69, "PBEsol": 0.64}, "agreement_between_methods": "The three methods agree on the sign. They span 0.05 eV, or 7% of their mean size.", "parts_in_r²SCAN_eV": {"initial_state": 0.7, "screening": -0.02}, "alignment_and_images_included_in_r²SCAN_eV": 0.47, "reference_sites_in_r²SCAN": [{"neighbours": "4 O at 1.97 to 1.98 Å", "Bader_charge_e": 1.27}]}], "structure_in_r²SCAN": {"shape": "One Sb lies on a 4-fold site of Zn, with 4 O at 2.04 to 2.13 Å.", "largest_force_eV_per_Å": 0.04, "triplet_above_the_closed_shell_at_this_structure_and_k_point_eV": 1.64, "nearest_and_most_shifted_atoms": {"columns": "atom, x, y and z (Å from the defect's middle), Bader charge (e), and initial-state shift (eV; O 1s, Sb 3d and Zn 2p) from its own site in the perfect crystal, or for one of the defect's own atoms from its reference", "rows": ["Sb1 0.000 0.000 0.000 +1.95 -1.77", "O2 -1.674 0.969 -0.644 -1.28 +1.42", "O3 -0.308 -1.923 -0.838 -1.27 +0.79", "O4 1.514 1.229 -0.833 -1.27 +0.79", "O5 -0.296 0.169 2.106 -1.28 +0.84", "Zn6 1.409 -2.737 -0.093 +1.26 +0.69", "Zn7 3.076 0.147 -0.082 +1.26 +0.69", "Zn8 -0.246 -1.793 2.615 +1.26 +0.66", "Zn9 1.427 1.106 2.620 +1.27 +0.65", "O10 -0.186 0.112 -3.301 -1.28 +0.50", "Zn11 1.450 1.110 -2.827 +1.27 +0.49", "Zn12 -0.234 -1.807 -2.833 +1.28 +0.49", "Zn13 1.436 3.059 -0.062 +1.27 +0.52", "Zn14 -1.930 -2.783 -0.075 +1.27 +0.52", "Zn15 -1.807 1.050 -2.731 +1.27 +0.70", "Zn16 -3.459 0.089 -0.053 +1.27 +0.70", "Zn17 -1.810 2.955 -0.050 +1.28 +0.70"]}, "references": {"Sb_Zn(+3)": "One Sb lies 0.30 Å from a 4-fold site of Zn, with 5 O at 1.93 to 2.09 Å. Of the host's other atoms, these have drawn apart: O–Zn from 1.98 to 3.29 Å."}, "primitive_cell_Å": ["3.2354 0.0000 0.0000", "-1.6177 2.8020 0.0000", "0.0000 0.0000 5.2115"], "supercell_matrix": [[2, 4, -1], [1, -3, -1], [-4, -3, -1]], "nearest_image_Å": 12.4}, "run_times": ["r²SCAN relaxation in VASP, with core levels and a triplet's single point, 2 runs (140 atoms): 952 to 1,562 s each on 16 vCPUs (AMD EPYC).", "r²SCAN relaxation of the perfect cell in VASP, with core levels (140 atoms): 606 s on 16 vCPUs (AMD EPYC).", "r²SCAN single point in VASP, and its Bader charges in critic2, 3 runs (140 atoms): 506 to 815 s each on 16 vCPUs (AMD EPYC, Intel Xeon).", "r²SCAN single points without a core hole and with each, in VASP, from a semilocal warm-up, 4 runs (140 atoms): 648 to 1,929 s each on 16 vCPUs (AMD EPYC).", "HSE06 single point without a core hole, in VASP, from a semilocal warm-up, 3 runs (140 atoms): 999 to 3,160 s each on 16 vCPUs (Intel Xeon).", "HSE06 single point with a core hole, in VASP, from a semilocal warm-up, 6 runs (140 atoms): 1,057 to 2,441 s each on 16 vCPUs (AMD EPYC, Intel Xeon).", "PBEsol single points without a core hole and with each, in VASP, from a semilocal warm-up, 4 runs (140 atoms): 321 to 1,011 s each on 16 vCPUs (AMD EPYC).", "PBEsol single point without a core hole, in VASP, from a semilocal warm-up (140 atoms): 241 s on 16 vCPUs (AMD EPYC)."]}